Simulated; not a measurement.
{"formula": "Na2NiPoO6", "space_group": "P-31c", "property": "relaxed structure and formation energy", "method": {"name": "r²SCAN+U (U = 2.4 eV on Ni)", "program": "our DFT code", "known_error": "On oxides and halides with a U in our tests, it missed measured formation enthalpies by 0.03 eV per atom and volumes by 1% on average."}, "notes": ["DFT took every step of the relaxation. No distortion of lower symmetry was looked for, except any that an order of spins or orbitals brings, so the crystal may be unstable against one.", "The values with spin–orbit coupling rest on a further run, with no atom moved. All the others leave it out. In our tests on six compounds, our DFT code and VASP differed by 0.01 eV per atom on average in the coupling's effect on the formation energy.", "The hull is built from a list of measured and predicted phases of these elements, in the same method. Most of those were relaxed by a learned potential and then loosely by DFT, which in a few left the potential's cell as it was.", "The energies of the metals with a U, and of O₂, F₂ and Cl₂, each have a shift that is fitted to measured formation enthalpies.", "The density takes Po's mass number as 209.", "Our list of phases has no other structure of this formula, so none was compared.", "Nearly all the compounds of Po from which the hull is built are copies of like elements' compounds, so a missing competing phase is likelier than usual.", "Polonium has no stable isotope, so this crystal is radioactive.", "In a compound of low-spin Fe, Co or Ni without moments, the gap in r²SCAN+U can be too wide as well as too narrow."], "structure": {"cell": {"a": 5.203, "c": 10.493}, "sites": [["Na", "4f", "1/3", "2/3", 0.5349], ["Ni", "2c", "1/3", "2/3", 0.25], ["Po", "2a", 0, 0, 0.25], ["O", "12i", 0.058, 0.3602, 0.1454]], "relaxed_in": "r²SCAN+U (U = 2.4 eV on Ni)", "before_relaxation": {"source": "a guess, made by putting other elements into another crystal's structure, with its cell estimated from like compounds, by learned potentials and a fit to DFT's volumes", "space_group": "P-31c", "cell": {"a": 5.195, "c": 10.532}, "sites": [["Na", "4f", "1/3", "2/3", 0.5313], ["Ni", "2c", "1/3", "2/3", 0.25], ["Po", "2a", 0, 0, 0.25], ["O", "12i", 0.0508, 0.3418, 0.1475]]}}, "values": {"formation_energy_eV_per_atom": -1.206, "energy_above_hull_meV_per_atom": 23, "band_gap_eV": 2.02, "gap_is_direct": true, "least_direct_gap_eV": 2.02, "density_g_per_cm3": 5.53, "volume_Å3_per_atom": 12.3, "magnetic_order": "none", "formation_energy_with_spin_orbit_eV_per_atom": -1.136, "band_gap_with_spin_orbit_eV": 2.02, "least_direct_gap_with_spin_orbit_eV": 2.02, "dimensions_of_bonding": 3, "is_polar": false, "nearest_neighbours_Å": {"Ni–O": 1.87, "Po–O": 2.06, "Na–O": 2.29}, "neighbours": {"Na": "6 O (3 at 2.29 and 3 at 2.43 Å) [NaO₆ octahedron, angles 66 to 98°]", "Ni": "6 O at 1.87 Å [NiO₆ octahedron, angles 85 to 97°]", "Po": "6 O at 2.06 Å [PoO₆ octahedron, angles 76 to 97°]", "O": "1 Ni at 1.87 Å, 1 Po at 2.06 Å and 2 Na at 2.29 and 2.43 Å"}, "shortest_distances_of_other_pairs_Å": {"Na–Ni": 2.99, "Ni–Po": 3.0, "Na–Na": 3.09, "Na–Po": 3.76}, "lowest_mixture_of_other_formulas": [{"formula": "Na4NiPoO6", "space_group": "P-1", "share_of_atoms": 0.4, "formation_energy_eV_per_atom": -1.539, "structure_is_by_analogy": true}, {"formula": "Na2Ni2PoO6", "space_group": "C2/m", "share_of_atoms": 0.367, "formation_energy_eV_per_atom": -1.349, "structure_is_by_analogy": true}, {"formula": "O2", "share_of_atoms": 0.133}, {"formula": "PoO2", "space_group": "Pbca", "share_of_atoms": 0.1, "formation_energy_eV_per_atom": -1.189, "structure_is_by_analogy": true}], "energy_above_that_mixture_meV_per_atom": 23}, "notes_on_the_results": {"notes": ["Through its 6 O, Na shares a face with 1 Ni, edges with 3 Na, and corners with 3 Ni and 6 Po. Through its 6 O, Ni shares faces with 2 Na, edges with 3 Po, and corners with 6 Na. Through its 6 O, Po shares edges with 3 Ni, and corners with 12 Na.", "The formation energy is relative to bcc Na, Ni's fitted energy, simple cubic Po and O₂'s fitted energy.", "The PoO₂ in the mixture lies 73 meV per atom below a measured form, which is in space group Fm-3m (COD 1534201).", "The relaxed crystal is itself among the listed phases, one built by analogy with a form of Na₂NiTeO₆.", "No moments survive from a start with parallel spins.", "Occupations of the d shells' natural orbitals, out of 1 for each spin, with U = 2.4 eV on Ni: Ni, 0.99 × 3, 0.53 × 2 in both spins.", "The band gap is direct, at a point near k = (0.66, −0.33, 0.25). The valence bands are as high at a point near k = (0.58, −0.15, 0.23), to within 0.01 eV. Here k is in the reciprocal axes of the conventional cell."]}, "run_times": {"relaxation_and_ground_state": ["Our DFT code, r²SCAN+U single point, 4 runs (20 atoms): from 10 s (32 k-points) to 64 s (48 k-points, spin-polarised) on 4 vCPUs (Intel Xeon), summing to 2.8 min.", "Our DFT code, r²SCAN+U relaxation (20 atoms, 48 k-points, 8 steps): 2.0 min on 4 vCPUs (Intel Xeon).", "Our DFT code, r²SCAN+U single point with band energies, 3 runs (20 atoms, 196 k-points): from 11 s (bands at 42 k-points) to 18 s (bands at 37 k-points) on 16 vCPUs (Intel Xeon), summing to 42 s.", "Our DFT code, r²SCAN+U+SOC single point with band energies (20 atoms, 32 k-points, bands at 9 k-points): 68 s on 16 vCPUs (Intel Xeon).", "Together these used 49 vCPU-minutes."]}}